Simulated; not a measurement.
{"step": "SiI* → I* + Si*", "face": "CoSi₂(111)", "about": "Part of a network of reactions for the thermal atomic layer deposition of CoSi2 on itself. The slab was cut from the crystal at rev-vdW-DF2's lattice (a = 5.349 Å), and is 10.7 Å thick, with its lowest 50% of atoms held and Si outermost. In rev-vdW-DF2 it had the lowest surface energy of 18 endings of 9 low-index faces that aren't polar, each in its smallest cell, at chemical potentials midway between those of the film's equilibria with its two neighbouring solids. In rev-vdW-DF2's tests of this slab with Cl, CO and an adatom, a finer k-mesh than the energies' moved an energy of adsorption by up to 0.02 eV (1.6%), a wider cell (where the site was the same) by 0.01 eV (1.2%), and more held layers by 0.09 eV (7.5%), where the percentages are of those energies' mean size.", "method": "Plane-wave PAW DFT in our DFT code. rev-vdW-DF2 made the structures and vibrations, from starts that learned potentials proposed, and r²SCAN+rVV10, optB88-vdW and RPBE are single points on those structures. optB88-vdW is close kin to rev-vdW-DF2, so their agreement shows little, and RPBE has no dispersion, so it binds large fragments too weakly. A star marks what is adsorbed. Each fragment is alone in its cell on a clean face, where a film that grows is crowded and rough. Energies are electronic, with no zero-point energy unless they say so. The slab is Co36Si72, with its lowest 54 atoms held, in a cell of 1.12 nm² by 27.5 Å, with a dipole correction. Its k-mesh is 2×2 shifted for structures and 3×3 shifted for energies, which are extrapolated from a Gaussian smearing of 0.2 eV. Each energy had a search for lower electronic states. rev-vdW-DF2's also tested for a magnet, and the other methods have spin only where it found one. Wavenumbers are with the slab held still, so by the reduced mass the stretch of a bond to one of its atoms is too low, by up to about half where that atom is much the lighter. Reactants and products are each at their lowest found, and apart, from runs that aren't among those timed here. Atoms count as bonded within 1.22 times the sum of their covalent radii plus 0.1 Å, and hollows of different stacking aren't told apart.", "search": "The learned potential PET-MAD began 18 scans and 40 guesses with the bonds half made, and refined the lowest, which it also tried at 24 other places. Another learned potential climbed from 32 copies of the lowest tops. DFT tried 3 of the lowest paths, and a lower one may exist. Moves between sites and conformers are taken to be faster than the step. One calculator jumped between all these structures, which is the likely cause of any warning on its trajectory's energy.", "known_errors": ["Against 15 barriers of small molecules on Ru, Rh, Ir and NiAl, derived from measurements (three are those of functionals that match molecular beams, one of them RPBE), the mean absolute error was 0.41 eV (46% of the mean size) in rev-vdW-DF2, 0.50 (55%) in r²SCAN+rVV10, 0.35 (39%) in optB88-vdW and 0.16 (18%) in RPBE. On average rev-vdW-DF2 put the 7 from the gas 0.56 eV (77%) too low, the 5 splittings on the surface 0.29 eV (31%) too low and the 3 recombinations 0.28 eV (22%) too high. In rev-vdW-DF2, 29 differences between them of over 0.2 eV (0.87 on average) were 58% off, and 86% had the right sign. So rev-vdW-DF2 missed our pass mark (0.2 eV and 25%, with differences under 50% off and 85% right in sign). RPBE met it. Trends between faces are barely tested. No measured case had a halogen, a precursor or a large ligand, or was on Mo or a silicide.", "A random 162 steps were searched again on PET-MAD alone, about three times as hard and from another seed. In rev-vdW-DF2 its top was over 0.1 eV lower (about 14% of a typical barrier) in 24, and that much higher in 11. Only 10 of the lower ones were converged saddles that lead to the products, and those were at most 0.5 eV lower.", "As a test of the program alone, VASP made r²SCAN+rVV10 single points on the same structures for 1099 steps of smaller fragments without spin. Its barriers differed from our DFT code's by a mean 0.004 eV (0.6% of their mean size), and by at most 0.03."], "outcome": "The top is a saddle that was converged on DFT's forces, with a negative curvature along its mode. DFT relaxations from its two sides gave the structures before and after it. Those could stop at 0.05 eV/Å, so either may be a shelf and no true minimum.", "top_above_the_reactants_eV": {"rev-vdW-DF2": 0.43, "r²SCAN+rVV10": 0.73, "optB88-vdW": 0.34, "RPBE": 0.72, "range": "0.39 eV, 70% of their mean size (0.39 eV without RPBE)"}, "reaction_energy_eV": {"rev-vdW-DF2": -0.13, "r²SCAN+rVV10": -0.01, "optB88-vdW": -0.12, "RPBE": 0.13, "range": "0.26 eV, of values near zero (0.12 eV without RPBE)", "signs": "differ, but only by RPBE's"}, "rates": {"about": "By transition-state theory, at kT/h over the highest in free energy of the top and the two sides, with no tunnelling, diffusion or count of equivalent paths. Where two fragments meet, a constant is per site, and is to be multiplied by both coverages. The adsorbate's atoms vibrate harmonically on a rigid slab, with imaginary modes and those under 50 cm⁻¹ raised to that, which understates the entropy of what is loosely bound.", "°C": [200, 300, 400], "forward": {"rev-vdW-DF2_zero_point_change_to_the_top_eV": -0.02, "rev-vdW-DF2_prefactor_over_the_top_at_300_°C_per_s": "6.9e+12", "log10_rate_constant_per_s": {"rev-vdW-DF2": [8.4, 9.2, 9.8], "r²SCAN+rVV10": [5.3, 6.7, 7.6], "optB88-vdW": [9.5, 10.1, 10.5], "RPBE": [5.3, 6.7, 7.6], "range": [4.2, 3.4, 2.9], "range_without_RPBE": [4.2, 3.4, 2.9]}}, "backward": {"rev-vdW-DF2_zero_point_change_to_the_top_eV": 0.0, "rev-vdW-DF2_prefactor_over_the_top_at_300_°C_per_s": "2.7e+12", "log10_rate_constant_per_s": {"rev-vdW-DF2": [6.5, 7.5, 8.3], "r²SCAN+rVV10": [4.6, 6.0, 6.9], "optB88-vdW": [7.6, 8.5, 9.1], "RPBE": [6.1, 7.2, 8.0], "range": [3.0, 2.5, 2.2], "range_without_RPBE": [3.0, 2.5, 2.2]}}}, "in_rev-vdW-DF2": {"apart": {"SiI*": "Si to 3 Co and 4 Si", "I*": "I to 1 Co and 1 Si", "Si*": "Si to 3 Co and 4 Si"}, "along_the_path": {"before": {"eV_against_the_top_on_the_structures_mesh": -0.18, "parting_Si1–I2_Å": 2.7, "bonded": "Si to 1 Co and 2 Si; I to 1 Si"}, "top": {"eV_against_the_top_on_the_structures_mesh": 0.0, "parting_Si1–I2_Å": 3.38, "bonded": "Si to 1 Co and 2 Si; I to 1 Si"}, "after": {"eV_against_the_top_on_the_structures_mesh": -0.21, "parting_Si1–I2_Å": 4.56, "bonded": "Si to 3 Co and 4 Si; I to 1 Si"}}, "at_the_top": {"bonds_to_the_slab_Å": {"Si1–Si(s)": [2.45, 2.45], "Si1–Co(s)": [2.57], "I2–Si(s)": [2.59]}, "bader_charge_e": -0.12, "bader_charges_e": {"Si1": 0.27, "I2": -0.39}, "work_function_eV": {"clean": 5.15, "with_it": 5.16}, "d_band_centre_of_the_bonded_atoms_when_clean_eV": -1.26, "largest_move_of_a_slab_atom_Å": 0.09, "wavenumbers_cm-1": "103i 29 33 112 205 234", "structure_Å": "Si1 0.00 0.00 1.40; I2 2.74 -1.58 2.59; Co(s) 1.25 -0.72 -0.73; Si(s) 1.36 1.47 -0.02; Si(s) -0.59 -1.91 -0.02; Si(s) 3.16 -1.83 0.05"}}, "run_times": ["a search for a fragment's poses with the learned potential PET-MAD (110 atoms): 254 s on 16 vCPUs (AMD EPYC).", "a search for a step's saddles with the learned potential PET-MAD (110 atoms): 1,774 s on 16 vCPUs (AMD EPYC).", "rev-vdW-DF2 search for a saddle and its ends in our DFT code, with the learned potential PET-MAD choosing the steps, 2 runs (110 atoms): 690 to 1,132 s each on 16 vCPUs (AMD EPYC).", "rev-vdW-DF2 relaxation of a slab in our DFT code (108 atoms): 32 s on 16 vCPUs (AMD EPYC).", "rev-vdW-DF2 single point on a slab in our DFT code, with a search for lower electronic states, 3 runs (108 to 110 atoms): 19 to 414 s each on 16 vCPUs (AMD EPYC).", "r²SCAN+rVV10 single point on a slab in our DFT code, with a search for lower electronic states, 2 runs (108 to 110 atoms): 115 to 233 s each on 16 vCPUs (AMD EPYC).", "optB88-vdW single point on a slab in our DFT code, with a search for lower electronic states, 2 runs (108 to 110 atoms): 45 to 67 s each on 16 vCPUs (AMD EPYC).", "RPBE single point on a slab in our DFT code, with a search for lower electronic states, 2 runs (108 to 110 atoms): 34 to 64 s each on 16 vCPUs (AMD EPYC).", "searches for saddles and their ends with a learned potential, and not DFT (110 atoms): 18 s on one shared H100.", "rev-vdW-DF2 force constants of an adsorbate by finite differences in our DFT code (110 atoms): 286 s on 16 vCPUs (AMD EPYC)."]}